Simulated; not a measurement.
{"formula": "Ti5Ni3", "space_group": "I4/mcm", "property": "Bader charges", "method": {"name": "r²SCAN, with Bader's analysis of the density", "program": "our DFT code", "known_error": "In our tests on over 100 crystals, our DFT code's and VASP's mean charges of an element differed by 0.01 e in the median, and by about 0.3 e at most, in perchlorates, where our DFT code's match a calculation with all the electrons."}, "notes": ["Sites are numbered by element in the order of the structure's list, and are given only where an element's atoms differ by 0.05 e or more.", "A Bader charge is not an oxidation state: in a salt it's usually smaller, and in an alloy it also counts how the atoms share the space.", "Our own script averages the atoms' charges, and gives any maximum of the density on a bond between two like atoms of a non-metal or metalloid to those atoms.", "Electrons between the atoms, as in an electride, count as an atom's unless the density has a maximum there."], "caution": "The crystal's structure or ground state is in some doubt; see the notes after the results.", "structure": {"cell": {"a": 9.745, "c": 4.823}, "sites": [["Ti", "4b", 0, 0.5, 0.25], ["Ti", "16k", 0.0791, 0.2144, 0], ["Ni", "4a", 0, 0, 0.25], ["Ni", "8h", 0.1699, 0.6699, 0]], "relaxed_in": "r²SCAN", "starting_structure": "a calculated one from the Open Quantum Materials Database"}, "values": {"mean_charges_e": {"Ti": 1.07, "Ni": -1.79}, "charges_of_unlike_sites_e": {"Ti1": 0.61, "Ti2": 1.19, "Ni1": -1.63, "Ni2": -1.86}, "mean_basin_volumes_Å3": {"Ti": 11.5, "Ni": 19.0}}, "ground_state": {"method": "r²SCAN", "program": "our DFT code", "energy_above_hull_meV_per_atom": 50, "magnetic_order": "none"}, "notes_on_the_results": {"notes": ["The remaining notes are on the crystal's structure and ground state.", "Another structure of this formula, one from Alexandria in space group P4/mmm, lies 25 meV per atom below the crystal."]}, "run_times": {"this_property": ["Our DFT code, r²SCAN single point with Bader charges (16 atoms, 375 k-points): 74 s on 4 vCPUs (Intel Xeon)."]}}